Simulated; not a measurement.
{"formula": "Nb2FeCoIr2Zn2", "space_group": "P-4m2", "property": "Mössbauer parameters", "of": {"nucleus": "193Ir"}, "method": {"name": "r²SCAN", "program": "dft", "known_error": "These runs use the DFT code's usual PAW data, as the ground state did."}, "notes": ["The hyperfine field rests on the calculated magnetic order, leaves out its orbital and dipolar parts, which can be as large, and isn't given as a value. It has hardly been tested at this nucleus, and may be several times off.", "Spin–orbit coupling is left out, which can move the gradients at and beside Ir. In our tests it moved some heavy elements' by next to nothing, and Bi's in Bi₂Se₃ by over half.", "The gradients are those of the magnetic state, whose order, uneven filling of the orbitals or slight distortion can give a site a gradient or an asymmetry that the structure's symmetry forbids.", "Where the asymmetry is near 1, the signs and Vzz's axis say little.", "The remaining notes are on the crystal's structure and ground state.", "r²SCAN puts the magnetic metals Cr, Fe and Co too low in energy beside many of their compounds, so one that has been made can seem unstable, most of all where that element is among its competing phases.", "r²SCAN can give a metal moments that are too large, or that the real one lacks, and can choose the wrong order."], "caution": "Some of these results are doubtful; see the notes after them.", "values": {"sites": {"Ir1": {"isomer_shift_mm_per_s": 1.16, "quadrupole_splitting_mm_per_s": 0.24, "Vzz_1e21_V_per_m2": 1.4, "asymmetry": 0.82, "Vzz_axis": "along c", "contact_hyperfine_field_T": null}, "Ir2": {"isomer_shift_mm_per_s": 1.04, "quadrupole_splitting_mm_per_s": -0.26, "Vzz_1e21_V_per_m2": -1.63, "asymmetry": 0.52, "Vzz_axis": "along c", "contact_hyperfine_field_T": null}}, "mean_isomer_shift_mm_per_s": 1.1}, "structure": {"cell": {"a": 4.326, "c": 6.095}, "sites": [["Nb", "2g", 0, 0.5, 0.2495], ["Fe", "1a", 0, 0, 0], ["Co", "1c", 0.5, 0.5, 0.5], ["Ir", "1b", 0.5, 0.5, 0], ["Ir", "1d", 0, 0, 0.5], ["Zn", "2g", 0, 0.5, 0.7484]], "relaxed_in": "r²SCAN", "starting_structure": "a calculated one from the Open Quantum Materials Database"}, "ground_state": {"method": "r²SCAN", "program": "dft", "energy_above_hull_meV_per_atom": 69, "magnetic_order": "antiferromagnetic"}, "notes_on_the_results": {"notes": ["The parameters are for atoms at rest. Velocities are for the γ ray of 73 keV. The splitting has the sign of eQVzz, for the ground level's tabulated quadrupole moment Q of +751 mb (Stone, IAEA, INDC(NDS)-0833, 2021). A site's number counts its element's sites in the structure's order.", "At Ir1, a coarser mesh of k-points changes the quadrupole splitting by 0.02 mm/s.", "At Ir1 the calculation gives a contact hyperfine field of size 21.6 T.", "At Ir2, a coarser mesh of k-points changes the quadrupole splitting by 0.03 mm/s.", "At Ir2 the calculation gives a contact hyperfine field of size 10.7 T.", "By Löwdin's projections in the DFT code, Ir1's d orbitals hold 8.09 electrons, and dxy + dx²−y² − (dxz + dyz)/2 − dz² is 0.00, with z along the axis of Vzz; Ir2's d orbitals hold 8.11 electrons, and dxy + dx²−y² − (dxz + dyz)/2 − dz² is +0.01, with z along the axis of Vzz. These counts move charge from anions to cations, so they compare only between sites with like neighbours, and to about 0.03 electron. A positive imbalance makes Vzz more positive, but uneven p orbitals, which aren't counted, often outweigh it.", "The isomer shift is against Ir metal, from the density at the nucleus by a straight line that is fitted to the measured shifts of 7 sites. So few sites make the known error itself unsure, and five of them are complex ions, which we calculated in salts of our own choice.", "The remaining notes are on the crystal's structure and ground state.", "In its magnetic order, a distortion strains the crystal by up to 0.3%, which is averaged out in the structure that is given."]}, "run_times": {"this_property": ["r²SCAN single point with electric field gradients (16 atoms, 896 k-points, spin-polarised): 3.3 min on 16 vCPUs (Intel Xeon).", "r²SCAN single point with electric field gradients on a coarser k-mesh as a check (16 atoms, 392 k-points, spin-polarised): 2.9 min on 16 vCPUs (Intel Xeon).", "r²SCAN single point (16 atoms, 384 k-points, spin-polarised): 2.3 min on 16 vCPUs (AMD EPYC).", "Together these used 2.3 vCPU-hours."]}}